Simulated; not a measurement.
{"formula": "Mg8B5N10I", "space_group": "Imma", "property": "lattice thermal conductivity", "of": {"temperature_K": 600}, "method": {"name": "the phonons' Boltzmann equation with three-phonon, four-phonon and isotope scattering, and wave-like tunnelling between branches, on forces from r²SCAN", "program": "The DFT code, phono3py 4.13 and FourPhonon 1.3, with our own scripts for the force constants", "known_error": "In our test of r²SCAN near 300 K on 44 crystals that are bonded in three dimensions, it lay typically 13% above single crystals' measured values and 50% above polycrystals', and one in ten was off by a factor of 2."}, "notes": ["The conductivity is a mean over directions, for the perfect lattice as it is at 0 K, whether or not that survives to this temperature.", "The force constants were fitted to the forces in 36 randomly displaced supercells, with Born charges found by perturbation theory with r²SCAN.", "The strongest bonds set the cubic forces' share, which says little of a loosely held atom.", "The carriers' medians are weighted by the heat that each mode carries, and that of the free path needn't be the product of the other two. These medians follow whichever modes still carry the heat, so more scattering can raise them.", "Branches are counted from the lowest at each wavevector.", "The phonons' mesh has 90 wavevectors, and a listed mode's share of the heat is that of all its equivalent wavevectors together. The modes nearest Γ also stand for the longer waves that the mesh misses, so their shares, and those of the lowest frequencies, depend on the mesh. The four-phonon rates are sampled at random, so the lifetime and share of a mode that is scattered mostly that way can be far off.", "Tunnelling between branches is in the conductivity, and is left out of the shares of the heat and of the medians.", "Wavevectors q are in the reciprocal axes of the conventional cell.", "The values leave out spin–orbit coupling.", "The remaining notes are on the crystal's structure and ground state.", "The gap in r²SCAN is typically 20 to 30% too narrow, by our tests."], "structure": {"cell": {"a": 9.347, "b": 13.526, "c": 11.18}, "sites": [["Mg", "8f", 0.2487, 0, 0], ["Mg", "8g", 0.25, 0.0657, 0.25], ["Mg", "8g", 0.25, 0.6452, 0.25], ["Mg", "8i", 0.2039, 0.25, 0.0252], ["B", "4e", 0, 0.25, 0.8463], ["B", "8h", 0, 0.0443, 0.6481], ["B", "8h", 0, 0.1138, 0.0994], ["N", "8i", 0.1425, 0.25, 0.8492], ["N", "16j", 0.1424, 0.0432, 0.65], ["N", "16j", 0.1431, 0.1152, 0.0972], ["I", "4e", 0, 0.25, 0.4031]], "relaxed_in": "r²SCAN", "starting_structure": "a measured one from the Crystallography Open Database"}, "values": {"conductivity_W_per_m_K": 4.2, "conductivity_by_axis_W_per_m_K": {"a": 4.9, "b": 3.7, "c": 4.0}, "isotopically_pure_conductivity_W_per_m_K": 4.3, "conductivity_in_100_nm_grains_W_per_m_K": 3.4, "conductivity_by_axis_within_one_100_nm_grain_W_per_m_K": {"a": 4.0, "b": 3.0, "c": 3.3}, "frequency_below_which_heat_is_carried_in_100_nm_grains_cm-1": {"50%": 106, "90%": 295}, "percent_of_heat_by_the_lowest_three_branches_in_100_nm_grains": 15, "lattice_thermal_diffusivity_mm2_per_s": 1.7, "isochoric_heat_capacity_MJ_per_m3_K": 2.41, "heat_carriers": {"median_free_path_nm": 13, "median_speed_km_per_s": 2.5, "median_lifetime_ps": 4.8, "percent_of_heat_capacity_that_carries_half_the_heat": 1.7}, "frequency_below_which_heat_is_carried_cm-1": {"50%": 85, "90%": 277}, "percent_of_heat_by_frequency_cm-1": {"0 to 50": 27, "50 to 100": 28, "100 to 150": 18, "150 to 200": 10, "200 to 250": 4, "250 to 300": 5, "300 to 350": 4, "over 350": 4}, "percent_of_heat_by_branch": {"1": 17, "2": 9, "3": 1, "4": 0, "5": 10, "6": 7, "7 to 144": 56}, "modes_that_carry_the_most_heat": [{"branch": 2, "at": "q = (1/5, 0, 0)", "equivalent_wavevectors": 2, "frequency_cm-1": 19, "speed_km_per_s": 2.5, "lifetime_ps": 110, "percent_of_heat": 3.7}, {"branch": 1, "at": "q = (0, 1/3, 0)", "equivalent_wavevectors": 2, "frequency_cm-1": 20, "speed_km_per_s": 2.5, "lifetime_ps": 74, "percent_of_heat": 3.3}, {"branch": 1, "at": "q = (0, 0, 1/3)", "equivalent_wavevectors": 2, "frequency_cm-1": 25, "speed_km_per_s": 2.6, "lifetime_ps": 52, "percent_of_heat": 3.2}, {"branch": 1, "at": "q = (0, 1/3, 1/3)", "equivalent_wavevectors": 4, "frequency_cm-1": 33, "speed_km_per_s": 2.7, "lifetime_ps": 30, "percent_of_heat": 2.9}, {"branch": 5, "at": "q = (1/5, 1/3, 1/3)", "equivalent_wavevectors": 8, "frequency_cm-1": 62, "speed_km_per_s": 4.2, "lifetime_ps": 7.5, "percent_of_heat": 2.9}, {"branch": 1, "at": "q = (1/5, 0, 0)", "equivalent_wavevectors": 2, "frequency_cm-1": 18, "speed_km_per_s": 2.4, "lifetime_ps": 85, "percent_of_heat": 2.8}, {"branch": 2, "at": "q = (0, 1/3, 0)", "equivalent_wavevectors": 2, "frequency_cm-1": 29, "speed_km_per_s": 3.0, "lifetime_ps": 31, "percent_of_heat": 1.9}, {"branch": 6, "at": "q = (1/5, 0, 1/3)", "equivalent_wavevectors": 4, "frequency_cm-1": 61, "speed_km_per_s": 4.5, "lifetime_ps": 6.9, "percent_of_heat": 1.9}], "heat_capacity_weighted_anharmonic_linewidth_percent_of_frequency": 2.3, "cubic_forces_at_classical_thermal_displacements_percent_of_harmonic": 23, "four_phonon_percent_of_heat_carrying_phonons_scattering": 17, "tunnelling_percent_of_conductivity": 20}, "ground_state": {"method": "r²SCAN", "program": "dft", "energy_above_hull_meV_per_atom": 13, "magnetic_order": "none"}, "notes_on_the_results": {"notes": ["The conductivity would be 19% higher without four-phonon scattering, and unchanged in the relaxation-time approximation.", "Our own correction for the longest sound waves, which phono3py's mesh samples poorly, gives 10% of the conductivity.", "The grains' walls are taken to scatter every phonon. The conductivity in grains includes 0.83 W/(m K) of tunnelling, which was calculated again with the walls' scattering added to the modes' widths. The values by axis within one grain include tunnelling.", "Tunnelling isn't calculated again for the mean values without four-phonon scattering and with one isotope of each element, but is held at 0.83 W/(m K).", "By the fitted force constants, the lowest optical mode at Γ is 47 cm⁻¹, moving the atoms mostly along c, with 100% of its kinetic energy on I; and the lowest mode of the waves that double the cell, at q = (1/2, 0, 1/2), is 44 cm⁻¹, moving the atoms mostly along b, with 96% of its kinetic energy on I. A mode can be low because its atoms are heavy, so these shares needn't show which atom is held most loosely.", "A separate calculation of its harmonic spectrum, by frozen waves, found no imaginary mode at its own wavevectors."]}, "run_times": {"this_property": ["Drawing of randomly displaced supercells: 5 s on 4 vCPUs (AMD EPYC).", "r²SCAN single point, 40 runs: from 11 s (144 atoms, 2 k-points) to 74 s (240 atoms, 4 k-points) on 16 vCPUs, summing to 22 min.", "r²SCAN DFPT permittivity and Born charges with their ground state (48 atoms, 16 k-points, further k-points of its own for the field's response): 1.8 min on 16 vCPUs (Intel Xeon).", "phono3py and FourPhonon, phonon Boltzmann transport with three-phonon scattering and randomly sampled four-phonon processes, after a fit of force constants to given forces (48 atoms, 90 three-phonon q-points): 12 min on 16 vCPUs (Intel Xeon).", "Together these used 9.6 vCPU-hours."]}}